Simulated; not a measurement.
{"formula": "Ba2P2TeO9", "space_group": "P-1", "property": "point defect", "of": {"defect": "C on O's site", "site": ["O", "2i", 0.4688, 0.6999, 0.8051]}, "method": {"name": "HSE06 supercell at one k-point, with the atoms held where r²SCAN left them after a search in PBEsol, and corrected for its size", "program": "VASP 6.6.1, with our DFT code for the band gap and the permittivities, and pydefect 0.10.1 for the correction"}, "notes": ["The remaining notes are on the crystal's structure and ground state.", "The gap in r²SCAN is typically 20 to 30% too narrow, by our tests."], "caution": "Some of these results are doubtful; see the notes after them.", "structure": {"cell": {"a": 6.955, "b": 7.407, "c": 8.934, "alpha": 76.84, "beta": 80.1, "gamma": 75.66}, "sites": [["Ba", "2i", 0.1027, 0.3834, 0.2434], ["Ba", "2i", 0.3673, 0.8052, 0.4173], ["P", "2i", 0.1381, 0.1213, 0.6463], ["P", "2i", 0.3775, 0.5193, 0.8172], ["Te", "2i", 0.3525, 0.8883, 0.9555], ["O", "2i", 0.0366, 0.7083, 0.3494], ["O", "2i", 0.0687, 0.9352, 0.6745], ["O", "2i", 0.199, 0.5261, 0.94], ["O", "2i", 0.2767, 0.1104, 0.7763], ["O", "2i", 0.2799, 0.149, 0.4942], ["O", "2i", 0.3302, 0.5211, 0.6568], ["O", "2i", 0.3792, 0.0726, 0.0998], ["O", "2i", 0.4476, 0.6544, 0.1439], ["O", "2i", 0.4688, 0.6999, 0.8051]], "relaxed_in": "r²SCAN", "starting_structure": "a calculated one from the Materials Project"}, "values": {"host_band_gap_eV": 5.16, "stable_charges": null, "transition_levels": [{"charges": "+4/+1", "above_valence_band_eV": null, "below_conduction_band_eV": null}, {"charges": "+1/0", "above_valence_band_eV": 2.76, "below_conduction_band_eV": 2.4}, {"charges": "0/-1", "above_valence_band_eV": 2.9, "below_conduction_band_eV": 2.26}, {"charges": "-1/-2", "above_valence_band_eV": 3.23, "below_conduction_band_eV": 1.93}]}, "ground_state": {"method": "r²SCAN", "program": "our DFT code", "energy_above_hull_meV_per_atom": 0, "magnetic_order": "none"}, "notes_on_the_results": {"notes": ["Charges from +4 to −2 were calculated, in a supercell of 84 atoms whose images lie 10.3 Å apart. There, at one mean-value k-point, away from Γ, VASP relaxed 25 defect structures with PBEsol, and then, with r²SCAN, the best at each charge that the defect held. A relaxation stops, often at its first step in the second functional, once it is predicted to gain under 4 meV more in the first or 8 meV in the second, and that gain is counted. One that runs out of steps may have up to 50 meV left. The size correction (after Kumagai and Oba) uses a static permittivity of 8.0 to 15.3 by axis. Of three sites it is on the one that is lowest at a charge of −2, by 3.05 and 3.58 eV in PBEsol. Its other charges were started only there, and on another site its levels may differ. Of the nine sites that O has, only three were calculated.", "VASP then ran HSE06 on seven of the defect's structures and on the perfect cell, with the atoms held. Those are the states that were stable in r²SCAN or might become so, and the hybrid hasn't tested any other charge. The valence-band top is the perfect cell's highest level, moved by r²SCAN's step from its k-point to the true top, and the gap of 5.2 eV is HSE06's by our DFT code. These values leave out spin–orbit coupling, which narrows the ground state's gap by 0.03 eV.", "The study in r²SCAN has these doubts. The closed shell at a charge of +2 came out unstable beside a stable open one, from whose structure it wasn't started. So a lower form or spin of it may have been missed, and its energy and levels aren't settled. That charge may be the lowest in mid-gap, so the energy there isn't settled. The hybrid ran only on its structures, so a level beside a charge of +2 isn't settled here either.", "As the Fermi level rises through the gap, the defect's charge seems to go from +4 to +1, then 0, then −1, then −2. (+4/+1) isn't settled, and came out 2.13 eV above the valence-band top and 3.03 eV below the conduction-band bottom. It takes more than one electron at once (negative U), and there the charge +3 lies 0.39 eV higher and +2 lies 0.46 eV higher. (+1/0) lies 2.76 eV above the valence-band top and 2.40 eV below the conduction-band bottom. (0/−1) lies 2.90 eV above the valence-band top and 2.26 eV below the conduction-band bottom. (−1/−2) lies 3.23 eV above the valence-band top and 1.93 eV below the conduction-band bottom.", "Counting from the valence-band top, the study from r²SCAN's energies, in the same gap, has (+4/+1) at 2.04 eV; (+1/−1) at 2.74 eV; (−1/−2) at 3.24 eV. Not all of that study's levels are settled.", "At a charge of −2, it has 1 P at 1.70 Å and 1 Te at 1.92 Å, where O had 1 P at 1.59 Å and 1 Te at 2.08 Å, and lies 0.3 Å off the site. At a charge of −1, with one unpaired electron and 69% of the atoms' spin on one C, it has 1 P at 1.74 Å and 1 Te at 2.04 Å, where O had 1 P at 1.59 Å and 1 Te at 2.08 Å. At a charge of 0, it has 1 O at 1.56 Å, 1 P at 1.78 Å and 1 Te at 2.12 Å, where O had 1 P at 1.59 Å and 1 Te at 2.08 Å, and lies 0.8 Å off the site, and one O atom has moved 0.8 Å towards the defect's site. At a charge of +1, with one unpaired electron and 64% of the atoms' spin on one C, it has 1 O at 1.41 Å and 1 Te at 2.16 Å, where O had 1 P at 1.59 Å and 1 Te at 2.08 Å (of which 1 P is now 1.79 Å away), and lies 0.9 Å off the site, and one O atom has moved 0.8 Å towards the defect's site. At a charge of +4, it has 1 O at 1.14 Å, where O had 1 P at 1.59 Å and 1 Te at 2.08 Å (of which 1 P is now 3.16 Å away and 1 Te is now 2.73 Å away), and lies 2.1 Å off the site, and 2 P atoms have moved 1.1 to 1.3 Å off their sites.", "No charge more positive than +4 was calculated, though it may reach one, so a level may be missing. At a charge of +4 it has moved so far that it is really an interstitial beside a vacancy. Only the nearest neighbours are listed, so longer bonds may be left out.", "The charge 0 is stable by only 0.07 eV, which is within this method's error, so it may not be stable at all. HSE06 often makes so wide a gap too narrow, by a few tenths of an eV or, in the widest, by over 2 eV, so levels may lie further from one edge or both than is given, and one just inside the true gap may be missed."], "on_the_method": {"known_error": "Only two deep acceptors' levels were checked, which were 0.06 and 0.13 eV deeper than measured."}}, "run_times": {"this_property": ["Our DFT code, r²SCAN single point (28 atoms, 24 k-points): 24 s on 4 vCPUs (AMD EPYC).", "Our DFT code, HSE06 single point with band energies (28 atoms, 18 k-points, bands at 3 k-points): 4.6 min on 16 vCPUs (AMD EPYC).", "Our DFT code, r²SCAN single point with band energies (28 atoms, 48 k-points, bands at 4 k-points): 13 s on 16 vCPUs (AMD EPYC).", "Our DFT code, r²SCAN DFPT Γ-point phonons, permittivity and Born charges with their ground state (28 atoms, 24 k-points, further k-points of its own for the field's response): 83 s on 16 vCPUs (AMD EPYC).", "pydefect, finite-size charge corrections, 38 runs: 2 to 3 s each on 4 vCPUs (AMD EPYC), summing to 1.7 min.", "Its runs, timed or not, include those on the perfect crystal, and the semilocal search for the defect's structures."]}}